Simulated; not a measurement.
{"material": "amorphous SiO₂/largely crystalline HfO₂ with an oxide layer of 75% Dy and 25% Lu", "family": "dipole layers between amorphous silica and largely crystalline hafnia", "design": {"dopant": "Dy", "codopant": "Lu", "share": 25}, "added_cations_1e14_per_cm2": {"Dy": 5.44, "Lu": 1.81}, "method": "Learned potentials made this structure. NEP89 quenched the two films, and PET-MAD relaxed them, and then, with every mass set to 25 u, melted the middle of the stack at 5000 K, held it at 3200 K for 4.5 ps, cooled it to 1400 K in 9 ps and then to 100 K, and relaxed it. r²SCAN in our DFT code at 500 eV (PAW, Γ point, dipole correction) then relaxed it for up to 12 steps, towards 0.12 eV/Å. Atoms tagged 0 stayed where the potentials put them, and those tagged 2 moved as one body. The undoped stacks' and crystalline oxides' values were calculated beforehand in our DFT code, with the same PAW files. A threshold shift is the vacuum step of a blank, which is the same stack with a layer of HfO₂, less this stack's. The learned potential is poor for open 4f shells, so it melted Y in place of Dy, and only the DFT relaxation tells the two apart. There Dy is trivalent, with its 4f electrons held in the core, so their levels are left out of the gap.", "check_against_measurements": "This method missed its check: for six elements, differences between mean shifts were 0.32 V off, where 0.25 was allowed and predicting no change gives 0.44. That supports a large change's direction, and not its size. The other quantities are unchecked. Measured with Dy alone, in other stacks: about −0.25 V from a 1 nm cap, of which an unknown share reached the interface (Van Elshocht et al., Journal of Vacuum Science and Technology B 27, 209, 2009). No measured shift was compared for Lu.", "limits": "There is no silicon channel, gate metal or fixed charge, and the layer was put at the interface by hand. The potentials have no explicit long-range electrostatics. PET-MAD's energies favour large dipoles more than r²SCAN's do, so it probably exaggerates differences between layers. The slab's free faces can set its gap. The melt's height is fixed by an assumed volume for each oxide, which the added thickness mostly repeats.", "note": "This is one small glass. Its step scatters from glass to glass by 0.6 to 1.2 V, depending on the layer, so only the mean of many is a prediction. A state's shares are as our DFT code divides it among the atoms, and another division would give other shares.", "caution": "Some of these results are doubtful; see the notes after them.", "zero_of_the_shifts": "The blank only adds HfO₂ to HfO₂, which should shift nothing, yet its vacuum step lies 0.26 ± 0.05 V from that of the stack with no layer, for an unknown cause. So the zero of these shifts is unsure by about that much, and those from the blank were mostly more negative than the measured ones.", "threshold_shift_of_all_cells_V": {"mean": -0.38, "standard_error": 0.07, "cells": 128, "mean_from_the_stack_with_no_layer": -0.116}, "r2SCAN": {"vacuum_step_hafnia_less_silica_eV": -2.607, "slab_gap_eV": 3.405, "highest_filled_state_shares": {"O": 0.92, "Si": 0.01, "Hf": 0.01, "Dy": 0.05, "Lu": 0.01}, "lowest_empty_state_shares": {"O": 0.4, "Si": 0.0, "Hf": 0.6, "Dy": 0.0, "Lu": 0.0}, "threshold_shift_V": 1.859, "largest_force_left_eV_per_angstrom": 0.063, "dopants": {"Dy": {"effective_coordination_number": 5.26, "oxygen_bond_angstrom": 2.257, "share_of_its_oxygens_on_Si": 0.55, "share_of_its_oxygens_on_Hf": 0.48}, "Lu": {"effective_coordination_number": 5.85, "oxygen_bond_angstrom": 2.24, "share_of_its_oxygens_on_Si": 0.75, "share_of_its_oxygens_on_Hf": 0.17}}, "Si_O_Si_bridges": 41, "oxygens_on_one_Si": 15, "O_O_bonds": 0}, "structure_from_the_learned_potentials": {"cell_angstrom": [10.5, 10.5, 28.0], "elements": "O Si Si O Si Si O O O O O O O O Si Si O Si O O Si O Si O O O O O O O O O Si Si Si Si O Si O O O O O O O O O Si Si Si O O Si O Si Si Si O O Si O Si O O O O O O O O Si O O O O Hf O Hf Hf O O Hf O O Hf O O O O O O O O O Hf O O O O Hf Hf O Hf Hf Hf O O Hf O Hf O O Hf Hf Hf O Hf O Hf Hf O Hf O O O O O O O O O O O O Hf O O Hf O O Hf Hf O O Dy O Lu Dy O O O O O Dy Lu O O O O Dy O O Dy Dy", "tags": "00111101010010011110101010000111100000111001111110000100010111100000100121211221211121122222111212121221122221222221121211111112212111122221121211111111111111111111", "positions_angstrom": [[3.792, 8.636, 7.554], [7.759, 6.128, 5.822], [8.563, 0.97, 8.803], [4.044, 9.427, 12.056], [10.176, 8.903, 8.671], [10.291, 9.384, 11.895], [2.529, 9.743, 5.625], [4.065, 5.212, 9.752], [0.84, 8.974, 7.429], [9.621, 7.404, 8.715], [9.82, 1.981, 7.957], [0.315, 0.647, 5.937], [10.42, 9.229, 10.267], [5.934, 2.507, 5.531], [5.158, 8.145, 8.296], [4.441, 0.544, 12.162], [0.149, 8.077, 15.131], [3.144, 1.093, 8.976], [4.968, 5.117, 14.32], [5.305, 6.587, 7.913], [9.364, 1.77, 11.752], [7.894, 6.068, 7.432], [2.974, 6.022, 10.758], [7.062, 10.428, 5.485], [6.379, 3.008, 9.867], [6.581, 5.103, 5.373], [7.075, 1.338, 7.683], [5.059, 8.904, 5.248], [7.426, 7.683, 5.412], [5.026, 8.493, 9.849], [1.249, 9.286, 12.489], [4.988, 1.067, 10.712], [6.814, 3.472, 11.402], [0.003, 4.905, 5.96], [1.467, 10.311, 6.71], [2.9, 5.617, 5.754], [6.392, 8.9, 7.553], [5.436, 4.038, 5.839], [1.779, 4.969, 10.736], [2.703, 7.585, 10.472], [9.386, 6.022, 13.86], [0.161, 3.307, 5.807], [8.515, 2.015, 5.634], [3.88, 5.838, 12.099], [9.539, 0.283, 12.342], [7.264, 0.553, 9.794], [2.529, 2.423, 9.688], [9.379, 7.629, 14.202], [5.955, 1.45, 9.354], [7.073, 1.446, 6.065], [10.377, 5.223, 7.559], [4.625, 1.343, 8.263], [3.629, 8.592, 5.919], [9.147, 4.875, 9.65], [6.535, 8.962, 5.914], [9.963, 1.967, 6.337], [4.356, 5.309, 8.178], [2.83, 3.866, 13.328], [9.2, 5.596, 5.239], [3.475, 5.329, 13.655], [2.938, 10.185, 9.806], [3.614, 8.945, 10.555], [9.106, 10.042, 8.235], [1.372, 5.433, 5.286], [4.016, 4.548, 5.167], [2.956, 5.472, 7.38], [5.168, 4.098, 7.454], [2.117, 0.875, 7.784], [9.411, 1.667, 10.12], [3.246, 7.139, 5.347], [9.157, 5.873, 8.412], [7.154, 5.007, 11.729], [4.01, 7.311, 22.833], [7.954, 2.497, 12.111], [0.512, 10.125, 22.788], [5.846, 10.153, 18.76], [4.035, 8.958, 19.087], [0.512, 3.505, 21.298], [4.012, 8.757, 21.311], [3.845, 2.34, 15.436], [5.764, 4.92, 20.816], [2.275, 5.268, 18.709], [7.481, 8.882, 19.185], [7.382, 0.894, 18.799], [4.011, 3.504, 21.3], [5.983, 9.093, 17.061], [2.166, 9.052, 17.083], [5.764, 10.17, 20.826], [0.511, 4.871, 22.773], [7.509, 10.124, 22.787], [7.514, 4.872, 22.773], [2.262, 4.919, 20.817], [6.475, 1.414, 15.805], [4.064, 6.243, 18.846], [2.392, 10.185, 18.661], [7.509, 2.067, 22.829], [5.742, 6.487, 16.947], [7.509, 7.312, 22.831], [7.514, 3.845, 19.185], [5.76, 6.167, 22.403], [7.456, 7.674, 17.047], [4.009, 2.065, 22.831], [0.512, 8.758, 21.313], [0.522, 2.696, 17.366], [9.502, 4.639, 15.288], [2.262, 2.39, 21.016], [9.262, 7.644, 21.021], [7.511, 8.758, 21.312], [9.26, 10.171, 20.831], [5.789, 5.122, 18.629], [5.76, 7.644, 21.02], [2.261, 10.171, 20.828], [9.261, 6.165, 22.403], [9.26, 0.923, 22.412], [2.261, 6.166, 22.403], [7.592, 6.315, 18.595], [0.503, 7.736, 17.257], [0.511, 2.067, 22.827], [9.11, 10.184, 18.731], [5.761, 0.919, 22.41], [4.179, 8.357, 15.34], [9.253, 5.182, 18.719], [9.242, 3.815, 17.201], [9.699, 1.201, 17.601], [2.0, 1.489, 17.989], [7.638, 4.156, 14.88], [9.534, 6.2, 16.712], [9.26, 2.392, 21.017], [4.015, 10.123, 22.785], [2.229, 3.941, 17.182], [4.012, 4.87, 22.773], [0.45, 6.407, 18.877], [0.474, 3.78, 19.136], [0.535, 9.256, 19.084], [4.028, 7.631, 17.162], [9.262, 4.919, 20.815], [5.759, 2.391, 21.017], [7.51, 3.506, 21.298], [2.262, 7.645, 21.021], [3.954, 3.735, 19.197], [3.82, 2.672, 17.386], [2.261, 0.922, 22.411], [4.37, 0.741, 17.874], [0.511, 7.311, 22.832], [1.852, 1.979, 13.949], [5.47, 3.205, 12.3], [5.692, 2.875, 14.441], [7.526, 2.432, 17.304], [5.366, 0.731, 13.455], [2.462, 6.372, 14.25], [5.616, 3.674, 17.223], [0.316, 3.084, 15.333], [0.168, 2.678, 12.051], [0.331, 3.501, 9.803], [3.555, 3.334, 11.336], [3.102, 1.451, 12.267], [9.322, 8.309, 12.725], [7.882, 7.689, 14.966], [9.188, 8.81, 17.278], [4.72, 0.023, 15.429], [2.257, 6.599, 17.094], [2.591, 0.142, 14.776], [6.902, 5.879, 13.608], [2.218, 8.565, 14.235]]}, "structure_after_r2SCAN": {"cell_angstrom": [10.5, 10.5, 28.0], "elements": "O Si Si O Si Si O O O O O O O O Si Si O Si O O Si O Si O O O O O O O O O Si Si Si Si O Si O O O O O O O O O Si Si Si O O Si O Si Si Si O O Si O Si O O O O O O O O Si O O O O Hf O Hf Hf O O Hf O O Hf O O O O O O O O O Hf O O O O Hf Hf O Hf Hf Hf O O Hf O Hf O O Hf Hf Hf O Hf O Hf Hf O Hf O O O O O O O O O O O O Hf O O Hf O O Hf Hf O O Dy O Lu Dy O O O O O Dy Lu O O O O Dy O O Dy Dy", "tags": "00111101010010011110101010000111100000111001111110000100010111100000100121211221211121122222111212121221122221222221121211111112212111122221121211111111111111111111", "positions_angstrom": [[3.792, 8.636, 7.554], [7.759, 6.128, 5.822], [8.475, 0.946, 8.766], [3.952, 9.398, 12.037], [10.148, 8.905, 8.65], [10.095, 9.355, 11.875], [2.529, 9.743, 5.625], [4.046, 5.224, 9.76], [0.84, 8.974, 7.429], [9.622, 7.399, 8.701], [9.82, 1.981, 7.957], [0.315, 0.647, 5.937], [10.323, 9.23, 10.262], [5.934, 2.507, 5.531], [5.158, 8.145, 8.296], [4.28, 0.516, 12.167], [-0.275, 7.988, 15.144], [3.134, 1.086, 8.969], [4.613, 5.095, 14.423], [5.305, 6.587, 7.913], [9.221, 1.731, 11.714], [7.894, 6.068, 7.432], [2.905, 5.993, 10.732], [7.062, 10.428, 5.485], [6.289, 3.0, 9.893], [6.581, 5.103, 5.373], [7.075, 1.338, 7.683], [5.059, 8.904, 5.248], [7.426, 7.683, 5.412], [5.003, 8.47, 9.858], [1.027, 9.329, 12.536], [4.909, 1.1, 10.771], [6.733, 3.507, 11.4], [0.003, 4.905, 5.96], [1.467, 10.311, 6.71], [2.9, 5.617, 5.754], [6.392, 8.9, 7.553], [5.436, 4.038, 5.839], [1.732, 4.917, 10.692], [2.651, 7.559, 10.449], [9.068, 5.921, 13.823], [0.161, 3.307, 5.807], [8.515, 2.015, 5.634], [3.746, 5.814, 12.135], [9.282, 0.23, 12.283], [7.173, 0.506, 9.782], [2.51, 2.408, 9.677], [9.024, 7.529, 14.125], [5.887, 1.443, 9.41], [7.073, 1.446, 6.065], [10.377, 5.223, 7.559], [4.625, 1.343, 8.263], [3.629, 8.592, 5.919], [9.133, 4.856, 9.637], [6.535, 8.962, 5.914], [9.963, 1.967, 6.337], [4.356, 5.309, 8.178], [2.62, 3.815, 13.304], [9.2, 5.596, 5.239], [3.179, 5.304, 13.653], [2.928, 10.17, 9.788], [3.572, 8.908, 10.528], [9.069, 10.034, 8.204], [1.372, 5.433, 5.286], [4.016, 4.548, 5.167], [2.956, 5.472, 7.38], [5.168, 4.098, 7.454], [2.117, 0.875, 7.784], [9.278, 1.679, 10.087], [3.246, 7.139, 5.347], [9.157, 5.873, 8.412], [7.064, 5.059, 11.613], [3.567, 7.216, 22.821], [7.864, 2.534, 12.098], [0.07, 10.031, 22.776], [5.431, 10.017, 18.725], [3.6, 8.84, 19.058], [0.069, 3.411, 21.286], [3.57, 8.662, 21.299], [3.462, 2.258, 15.449], [5.321, 4.826, 20.804], [1.837, 5.152, 18.692], [7.047, 8.782, 19.214], [6.941, 0.784, 18.811], [3.568, 3.41, 21.288], [5.646, 9.005, 17.016], [1.688, 8.963, 17.046], [5.321, 10.076, 20.814], [0.068, 4.776, 22.761], [7.067, 10.03, 22.776], [7.071, 4.777, 22.761], [1.819, 4.824, 20.805], [6.07, 1.355, 15.878], [3.621, 6.124, 18.847], [1.96, 10.079, 18.621], [7.066, 1.972, 22.817], [5.304, 6.398, 16.961], [7.066, 7.217, 22.82], [7.094, 3.755, 19.185], [5.318, 6.072, 22.391], [7.059, 7.517, 16.931], [3.567, 1.97, 22.819], [0.069, 8.664, 21.301], [0.106, 2.588, 17.321], [9.098, 4.531, 15.236], [1.82, 2.296, 21.004], [8.819, 7.55, 21.01], [7.069, 8.663, 21.3], [8.818, 10.076, 20.82], [5.366, 5.036, 18.615], [5.318, 7.549, 21.008], [1.818, 10.077, 20.817], [8.818, 6.071, 22.391], [8.817, 0.829, 22.4], [1.818, 6.072, 22.391], [7.173, 6.216, 18.552], [0.048, 7.64, 17.255], [0.069, 1.972, 22.816], [8.666, 10.073, 18.726], [5.318, 0.825, 22.398], [3.762, 8.29, 15.389], [8.822, 5.082, 18.698], [8.851, 3.732, 17.161], [9.269, 1.112, 17.63], [1.576, 1.39, 17.988], [7.244, 4.104, 14.822], [9.058, 6.119, 16.684], [8.818, 2.297, 21.006], [3.573, 10.028, 22.773], [1.816, 3.835, 17.17], [3.57, 4.776, 22.762], [0.003, 6.3, 18.859], [0.043, 3.668, 19.119], [0.095, 9.149, 19.077], [3.592, 7.518, 17.168], [8.82, 4.824, 20.804], [5.317, 2.297, 21.005], [7.068, 3.412, 21.287], [1.819, 7.55, 21.009], [3.514, 3.622, 19.196], [3.408, 2.555, 17.384], [1.819, 0.827, 22.399], [3.928, 0.606, 17.857], [0.069, 7.217, 22.82], [1.569, 1.928, 13.872], [5.409, 3.334, 12.369], [5.324, 2.85, 14.507], [7.145, 2.334, 17.355], [5.132, 0.734, 13.505], [2.114, 6.338, 14.162], [5.206, 3.581, 17.238], [-0.066, 2.978, 15.294], [0.07, 2.56, 12.042], [0.256, 3.441, 9.741], [3.467, 3.316, 11.342], [2.952, 1.43, 12.265], [9.123, 8.248, 12.676], [7.494, 7.581, 14.842], [8.727, 8.702, 17.279], [4.366, -0.047, 15.413], [1.816, 6.5, 17.089], [2.26, 0.097, 14.785], [6.484, 5.787, 13.472], [1.787, 8.52, 14.336]]}, "notes_on_the_results": {"known_limit": "Where our DFT code holds a lanthanide's 4f shell in the core, it uses pslibrary's PAW files with an added f projector. That projector was set by agreement with VASP, so a repeat in VASP isn't wholly independent. "}, "run_times": ["melt and quench of 2 cells with the learned potential PET-MAD, 64 runs (164 atoms): 1,991 to 6,834 s each on 4 vCPUs (AMD EPYC, Intel Xeon).", "r²SCAN relaxation in our DFT code, 128 runs (164 atoms): 151 to 884 s each on 16 vCPUs (AMD EPYC, Intel Xeon).", "HSE06 single point in our DFT code, 4 runs (164 atoms): 485 to 964 s each on 16 vCPUs (AMD EPYC, Intel Xeon)."]}